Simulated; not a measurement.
{"formula": "Rb2KSbS4", "space_group": "I-42m", "property": "effective masses", "method": {"name": "r²SCAN+rVV10 without spin–orbit coupling or phonons, as the bare bands' conductivity masses, averaged over each edge's carriers at 300 K", "program": "The DFT code and BoltzTraP2 26.3.1", "known_error": "In our tests against HSE06 with spin–orbit coupling, r²SCAN's mean masses were 8% off for the electrons of 12 semiconductors and 13% off for the holes of nine, which were mostly too light."}, "notes": ["A carrier's mass is the harmonic mean over directions.", "The distance to the next band is the least at one k-point, among the states within 0.1 eV of the edge.", "Spin–orbit coupling splits a degenerate valence top, and can make the holes' density-of-states mass lighter.", "Coordinates of k are in the reciprocal axes of the conventional cell.", "The remaining notes are on the crystal's structure and ground state.", "The gap in r²SCAN+rVV10 is typically 20 to 30% too narrow, by our tests."], "values": {"electron_mass_mₑ": 0.71, "electron_masses_by_direction_mₑ": {"in the ab plane": 0.72, "along c": 0.68}, "electron_density_of_states_mass_mₑ": 0.65, "effective_density_of_conduction_states_at_300_K_per_cm3": 1.3e+19, "conduction_bottom_at": "Γ", "distance_to_the_next_conduction_band_eV": 2.62, "hole_mass_mₑ": 2.2, "hole_masses_by_direction_mₑ": {"in the ab plane": 2.4, "along c": 2.0}, "hole_density_of_states_mass_mₑ": 3.5, "effective_density_of_valence_states_at_300_K_per_cm3": 1.6e+20, "valence_top_at": "zone-boundary point k = (1, 0, 0)", "distance_to_the_next_valence_band_eV": 0.0}, "structure": {"cell": {"a": 7.947, "c": 7.68}, "sites": [["Rb", "4c", 0, 0.5, 0], ["K", "2a", 0, 0, 0], ["Sb", "2b", 0, 0, 0.5], ["S", "8i", 0.1703, 0.1703, 0.3203]], "relaxed_in": "r²SCAN+rVV10", "starting_structure": "a calculated one from the Alexandria database"}, "ground_state": {"method": "r²SCAN+rVV10", "program": "dft", "energy_above_hull_meV_per_atom": 17, "magnetic_order": "none"}, "notes_on_the_results": {"notes": ["Two bands meet at the valence top, to within 5 meV."]}, "run_times": {"this_property": ["r²SCAN+rVV10 single point with band energies, 2 runs (8 atoms, 32 k-points): 7 s (bands at 30 k-points) and 9 s (bands at 70 k-points) on 4 vCPUs (AMD EPYC).", "r²SCAN+rVV10 single point with band energies, 3 runs (8 atoms, 32 k-points): from 10 s (bands at 153 k-points) to 25 s (bands at 320 k-points) on 16 vCPUs, summing to 45 s.", "BoltzTraP2, band interpolation and Boltzmann transport (8 atoms, 6 bands, 221 irreducible k-points): 5 s on 4 vCPUs (AMD EPYC).", "Together these used 13 vCPU-minutes."]}}